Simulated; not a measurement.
{"formula": "LaBiCu2O2Se2", "space_group": "P4mm", "property": "point defect", "of": {"defect": "Zr on La's site"}, "method": {"name": "r²SCAN supercell at one k-point, searched from several starting structures in PBEsol, relaxed in VASP, given its energies by single points in our DFT code, corrected for its size, and set against HSE06's band edges", "program": "VASP 6.6.1 for the supercells' structures, with our DFT code for their energies, our DFT code for the band edges and the permittivity, and pydefect 0.10.1 for the correction", "known_error": "Twenty donors' levels were 0.15 eV from measured ones on average, but the seven deeper than 0.1 eV were 0.4 off and the worst 1.4; formation energies were 0.5 eV off for Schottky and Frenkel pairs, nearly all in halides, and a like calculation of neutral oxygen vacancies was 0.8 eV off. All those tests but the oxygen vacancies' had VASP's energies for the supercells, and not our DFT code's. The cells weren't relaxed again in our DFT code, which would usually change the energies only slightly."}, "notes": ["Charges from +1 to −1 were calculated, in a supercell of 64 atoms whose images lie 11.3 Å apart. There, at one mean-value k-point, away from Γ, VASP relaxed eight defect structures with PBEsol, and then, with r²SCAN, the best at each charge that the defect held. A relaxation stops, often at its first step in the second functional, once it is predicted to gain under 4 meV more in the first or 8 meV in the second, and that gain is counted. One that runs out of steps may have up to 50 meV left. The size correction (after Kumagai and Oba) uses a static permittivity of 23 to 63 by axis, from our DFT code's perturbation theory with r²SCAN. That functional gives this crystal a direct gap of only 0.48 eV, so the permittivity is a rough one, from a coarse k-mesh that avoids the points of high symmetry.", "O₂ is taken as no richer than at 1000 K and 1 bar, and all else is at 0 K.", "Only the nearest neighbours are listed, so longer bonds may be left out.", "The remaining notes are on the crystal's structure and ground state.", "r²SCAN binds monovalent Cu in oxides too weakly against divalent Cu and the metal, by about 0.1 eV for each Cu atom in our test against measurement. So it makes Cu₂O unstable against CuO and Cu, though the real one is stable.", "The ground state's two gaps alone don't show whether spin–orbit coupling has inverted the bands.", "r²SCAN puts Cu's and Ag's filled d levels too high, so such a compound's gap is typically 0.6 to 1.1 eV too narrow, and can close.", "With spin–orbit coupling a gap in r²SCAN is usually too narrow, unless the bands are inverted, so it needn't be nearer the real one than the gap without."], "caution": "Some of these results are doubtful; see the notes after them.", "values": {"host_band_gap_eV": 1.01, "stable_charges": [1, 0], "further_charges_may_be_stable": true, "transition_levels": [{"charges": "+1/0", "above_valence_band_eV": 1.01, "below_conduction_band_eV": 0.0, "kind": "shallow donor"}], "formation_energy_with_fermi_level_at_valence_band_top_eV": {"+1": 1.45, "0": 2.46}, "formation_energy_with_fermi_level_in_mid_gap_eV": 1.95, "growth_for_these_energies": {"favours_the_defect": "most", "chemical_potentials_from_elements_at_0_K_eV": {"Zr": -7.35, "La": -6.36}, "in_equilibrium_with": ["the phases into which the crystal would decompose, in its place", "elemental Cu", "solid BiCuOSe from the Materials Project", "solid LaCuOSe from the Materials Project", "solid Bi₂Se₃ from the Materials Project", "solid Cu₃Se₂ from the Materials Project", "solid La₂Zr₂O₇ from the Materials Project"]}}, "structure": {"cell": {"a": 3.994, "c": 8.902}, "sites": [["La", "1a", 0, 0, 0], ["Bi", "1b", 0.5, 0.5, 0.2795], ["Cu", "2c", 0.5, 0, 0.6483], ["O", "2c", 0.5, 0, 0.1498], ["Se", "1a", 0, 0, 0.4843], ["Se", "1b", 0.5, 0.5, 0.8223]], "relaxed_in": "r²SCAN", "starting_structure": "a calculated one from the Open Quantum Materials Database"}, "ground_state": {"method": "r²SCAN", "program": "our DFT code", "energy_above_hull_meV_per_atom": 8, "magnetic_order": "none"}, "notes_on_the_results": {"notes": ["Aligned by the mean electrostatic potential, HSE06's valence-band top lies 0.57 eV below r²SCAN's, and its conduction-band bottom 0.03 eV above r²SCAN's, whose gap is 0.41 eV with the supercell's settings. These values leave out spin–orbit coupling, which narrows the ground state's gap by 0.22 eV. Unless it is said below, a deep level stays put while those edges move, so its depth changes by that edge's shift.", "The formation energies and levels are from single points in our DFT code with r²SCAN, at the same k-point, on the structures that VASP relaxed: the perfect cell's and the defect's at a charge of +1. The elements' energies are our DFT code's too, as the chemical potentials are. The structures, the spins, the orbitals that decide which states count and the band masses are VASP's. So are r²SCAN's own gap and band edges above.", "The level (+1/0) is shallow: no deeper state of its electron was found by a search that began in PBEsol, and a hydrogen-like model with a calculated band mass of 0.2 free-electron masses binds it by under 0.01 eV.", "At a charge of +1, it has 4 O at 2.06 Å and 4 Se at 3.36 to 3.39 Å, where La had 4 O at 2.40 Å and 4 Se at 3.24 Å, and lies 0.5 Å off the site.", "These energies put the crystal 8 meV per atom above its competing phases of other formulas, which is within the functional's error, so it is taken as level with them, which narrows the chemical potentials' range or fixes them.", "Where Zr has a partly filled d or f shell, its levels are less sure, since r²SCAN misplaces such a shell. At a charge of −1 the extra electrons spread widely from each of the search's usual starting structures that settled in PBEsol, whose conduction band lies too low. So three distorted starting structures were relaxed again at a k-point where that band lies 0.81 eV higher. None gave a settled structure with those electrons localised in the gap. A DX centre isn't ruled out."]}, "run_times": {"this_property": ["Our DFT code, r²SCAN single point, 2 runs (8 atoms): 7 s (64 k-points) and 7 s (294 k-points) on 4 vCPUs (AMD EPYC).", "Our DFT code, HSE06 single point with band energies (8 atoms, 147 k-points, bands at 1 k-point): 56 s on 16 vCPUs (AMD EPYC).", "Our DFT code, r²SCAN single point with band energies (8 atoms, 128 k-points, bands at 4 k-points): 9 s on 4 vCPUs (AMD EPYC).", "Our DFT code, r²SCAN DFPT permittivity and Born charges with their ground state (8 atoms, 64 k-points): 4.7 min on 4 vCPUs (AMD EPYC).", "Our DFT code, r²SCAN DFPT Γ-point phonons with their ground state (8 atoms, 64 k-points): 21 min on 4 vCPUs (AMD EPYC).", "pydefect, finite-size charge corrections, 7 runs: 2 to 3 s each on 4 vCPUs (AMD EPYC), summing to 15 s.", "Our DFT code, r²SCAN single point, 2 runs (64 atoms, 1 k-point): 38 s (charged cell) and 51 s on 4 vCPUs (Intel Xeon).", "Its runs, timed or not, include those on the perfect crystal, and any on an element, but not those behind its hull of competing phases."]}}